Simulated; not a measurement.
{"formula": "CoCrS3", "space_group": "P2_1/m", "property": "dielectric response", "method": {"name": "PBEsol+U (U = 3.32 eV on Co and 2.8 eV on Cr) perturbation theory, at 0 K", "program": "dft", "known_error": "In our tests of PBEsol on magnetic insulators, nearly all with a U, the electronic permittivity was typically 17% above the measured one (17 crystals, whose mean errors ran from 5 to 40%), and the static one typically 15% off, mostly too high, and at worst by about 43% (19, many measured at room temperature)."}, "notes": ["The remaining notes are on the crystal's structure and ground state.", "r²SCAN can choose the wrong magnetic order, or give one to a crystal that really has none."], "caution": "The crystal's structure or ground state is in some doubt; see the notes after the results.", "values": {"static_permittivity": null, "electronic_permittivity": null, "ionic_permittivity": null, "refractive_index": null, "principal_refractive_indices": null, "birefringence": null, "reflectance_below_the_gap": null, "electronic_polarisability_Å3_per_formula_unit": null, "static_permittivity_tensor": null, "electronic_permittivity_tensor": null, "born_charges_e": null, "infrared_active_frequencies_cm-1": null, "permittivity_that_each_adds": null, "other_optical_frequencies_cm-1": null, "highest_polar_longitudinal_frequency_cm-1": null}, "structure": {"cell": {"a": 5.876, "b": 3.365, "c": 8.476, "beta": 103.63}, "sites": [["Co", "2e", 0.2352, 0.25, 0.4884], ["Cr", "2e", 0.3565, 0.25, 0.8368], ["S", "2e", 0.5393, 0.25, 0.3567], ["S", "2e", 0.7367, 0.25, 0.0016], ["S", "2e", 0.9747, 0.25, 0.6422]], "relaxed_in": "r²SCAN", "starting_structure": "a calculated one from the Alexandria database"}, "ground_state": {"method": "r²SCAN", "program": "dft", "energy_above_hull_meV_per_atom": 66, "magnetic_order": "ferromagnetic", "kind_of_order_is_decided_in_this_method": false}, "notes_on_the_results": {"notes": ["No permittivity is given. In r²SCAN the gap is under 0.3 eV, so the crystal was relaxed again in PBEsol+U, with a U of 3.32 eV on Co and 2.8 eV on Cr. These results are for that crystal, and the structure that is given is the one from which it began. The new cell is 2.2% smaller. In PBEsol+U the crystal has no gap, so it screens a steady field completely.", "The remaining notes are on the crystal's structure and ground state.", "The magnetic order is undecided, since the lowest states are too close to rank with confidence.", "The gap depends on the order: in r²SCAN and on the same k-points, another state, with opposed spins and no net moment, has a gap that is 0.27 eV wider.", "Calculated moments can open a gap as narrow as this crystal's in one that is really a metal, as r²SCAN's do in TaSe₂, though a real gap may also be wider."]}, "run_times": {"this_property": ["r²SCAN+U single point, 12 runs (10 atoms, spin-polarised): from 16 s to 58 s (both of those: 60 k-points) on 4 vCPUs (Intel Xeon), summing to 5.3 min.", "r²SCAN+U single point, 2 runs (10 atoms, spin-polarised): 17 s (252 k-points) and 32 s (288 k-points) on 16 vCPUs (Intel Xeon).", "r²SCAN+U search for the lowest filling of the orbitals, 2 runs (10 atoms, 18 k-points, spin-polarised, light settings): 23 to 55 s each on 4 vCPUs (Intel Xeon).", "r²SCAN+U relaxation (10 atoms, 120 k-points, spin-polarised, 6 steps): 20 s on 16 vCPUs (Intel Xeon).", "PBEsol+U single point, 12 runs (10 atoms, spin-polarised): from 7 s (36 k-points, light settings) to 37 s (60 k-points) on 4 vCPUs (Intel Xeon), summing to 3.4 min.", "PBEsol+U single point (10 atoms, 560 k-points, spin-polarised): 21 s on 16 vCPUs (AMD EPYC).", "PBEsol+U search for the lowest filling of the orbitals, 2 runs (10 atoms, 18 k-points, spin-polarised, light settings): 9 to 20 s each on 4 vCPUs (Intel Xeon).", "PBEsol+U relaxation (10 atoms, 252 k-points, spin-polarised, 6 steps): 25 s on 16 vCPUs (Intel Xeon).", "PBEsol+U single point with band energies, 3 runs (10 atoms, 560 k-points, spin-polarised): from 7 s (bands at 14 k-points) to 35 s (bands at 362 k-points) on 16 vCPUs, summing to 68 s.", "Together these used 91 vCPU-minutes."]}}